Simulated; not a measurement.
{"formula": "Cu2As2O7", "space_group": "C2/c", "property": "lattice thermal conductivity", "of": {"temperature_K": 300}, "method": {"name": "the phonons' Boltzmann equation with three-phonon, four-phonon and isotope scattering but none by spins, and wave-like tunnelling between branches, on forces from r²SCAN", "program": "The DFT code, and phono3py 4.13, with our own scripts for the force constants, the four-phonon rates and the isotopes' scattering", "known_error": "In our test of r²SCAN near 300 K on 7 crystals with such strongly damped phonons, it was typically a factor of 1.4 from the measured value, and mostly too low. None of those was a metal or a magnet, or held hydrogen. Our first tests had four-phonon rates from the quartic constants alone. With this record's method, on r²SCAN's or r²SCAN+rVV10's forces from the DFT code, 68 crystals' conductivities near 300 K lay a median of 12% above their measured values, and missed them by a factor of 1.3 on average. Most of those have no molecular ion."}, "notes": ["The conductivity is a mean over directions, for the perfect lattice as it is at 0 K, whether or not that survives to this temperature.", "The force constants were fitted to the forces in 36 randomly displaced supercells, with Born charges found by perturbation theory with PBEsol+U, on the crystal as relaxed in that, with a U of 7 eV on Cu.", "The forces are those of the antiferromagnetic state that was calculated, at 0 K. Heat that the spins carry is left out, and so is their scattering of phonons. That scattering would lower the lattice's part, above all where the spins are disordered. In our test at 300 K, MnF₂, MnO and MnTe, and NiO and Fe₂O₃ with a U, came out at 0.7 to 1.4 times their measured conductivities, but Cr₂O₃ at 3.4 times.", "The strongest bonds set the cubic forces' share, which says little of a loosely held atom.", "The carriers' medians are weighted by the heat that each mode carries, and that of the free path needn't be the product of the other two. These medians follow whichever modes still carry the heat, so more scattering can raise them.", "Branches are counted from the lowest at each wavevector.", "The phonons' mesh has 250 wavevectors, and a listed mode's share of the heat is that of all its equivalent wavevectors together. The modes nearest Γ also stand for the longer waves that the mesh misses, so their shares, and those of the lowest frequencies, depend on the mesh. The four-phonon rates are sampled at random, so the lifetime and share of a mode that is scattered mostly that way can be far off.", "Tunnelling between branches is in the conductivity, and is left out of the shares of the heat and of the medians.", "The grains' walls are taken to scatter every phonon. The values by axis within one grain have the bulk crystal's tunnelling.", "An element's sites are numbered in the order in which the structure lists them.", "The heat capacity and the diffusivity too are the vibrations' alone.", "Wavevectors q are in the reciprocal axes of the conventional cell. After ≡ comes the shortest equivalent one.", "The remaining notes are on the crystal's structure and ground state.", "r²SCAN can choose the wrong magnetic order, or give one to a crystal that really has none."], "caution": "Some of these results are doubtful; see the notes after them.", "structure": {"cell": {"a": 7.385, "b": 8.224, "c": 9.829, "beta": 112.04}, "sites": [["Cu", "8f", 0.0333, 0.1836, 0.49], ["As", "8f", 0.1945, 0.4854, 0.7062], ["O", "4e", 0, 0.5849, 0.25], ["O", "8f", 0.1136, -0.0001, 0.6306], ["O", "8f", 0.1575, 0.3413, 0.1151], ["O", "8f", 0.2322, 0.3312, 0.6086]], "relaxed_in": "r²SCAN", "starting_structure": "a measured one from the Crystallography Open Database"}, "values": {"conductivity_W_per_m_K": 2.4, "conductivity_by_axis_W_per_m_K": {"a": 1.8, "b": 2.7, "c": 2.3}, "principal_conductivities_W_per_m_K": [1.6, 2.7, 3.0], "isotopically_pure_conductivity_W_per_m_K": 2.4, "conductivity_in_100_nm_grains_W_per_m_K": 2.0, "conductivity_by_axis_within_one_100_nm_grain_W_per_m_K": {"a": 1.4, "b": 2.3, "c": 1.8}, "frequency_below_which_heat_is_carried_in_100_nm_grains_cm-1": {"50%": 65, "90%": 252}, "percent_of_heat_by_the_lowest_three_branches_in_100_nm_grains": 53, "lattice_thermal_diffusivity_mm2_per_s": 0.99, "isochoric_heat_capacity_MJ_per_m3_K": 2.43, "heat_carriers": {"median_free_path_nm": 11, "median_speed_km_per_s": 2.4, "median_lifetime_ps": 4.1, "percent_of_heat_capacity_that_carries_half_the_heat": 0.85}, "frequency_below_which_heat_is_carried_cm-1": {"50%": 49, "90%": 216}, "percent_of_heat_by_frequency_cm-1": {"0 to 50": 51, "50 to 100": 19, "100 to 150": 8, "150 to 200": 9, "200 to 250": 4, "250 to 300": 3, "300 to 350": 1, "over 350": 4}, "percent_of_heat_by_branch": {"1": 23, "2": 30, "3": 9, "4": 1, "5": 2, "6": 2, "7 to 66": 32}, "modes_that_carry_the_most_heat": [{"branch": 2, "at": "q = (0, 0, 1/5)", "equivalent_wavevectors": 2, "frequency_cm-1": 27, "speed_km_per_s": 3.7, "lifetime_ps": 34, "percent_of_heat": 4.7}, {"branch": 1, "at": "q = (0, 0, 1/5)", "equivalent_wavevectors": 2, "frequency_cm-1": 20, "speed_km_per_s": 2.9, "lifetime_ps": 52, "percent_of_heat": 4.4}, {"branch": 2, "at": "q = (0, 1/5, 0)", "equivalent_wavevectors": 2, "frequency_cm-1": 31, "speed_km_per_s": 3.8, "lifetime_ps": 22, "percent_of_heat": 3.9}, {"branch": 2, "at": "q = (1/5, 1/5, −1/5)", "equivalent_wavevectors": 4, "frequency_cm-1": 37, "speed_km_per_s": 3.5, "lifetime_ps": 13, "percent_of_heat": 3.3}, {"branch": 2, "at": "q = (0, 1/5, 1/5)", "equivalent_wavevectors": 4, "frequency_cm-1": 36, "speed_km_per_s": 3.2, "lifetime_ps": 15, "percent_of_heat": 2.9}, {"branch": 2, "at": "q = (1/5, 0, 0)", "equivalent_wavevectors": 2, "frequency_cm-1": 29, "speed_km_per_s": 3.5, "lifetime_ps": 18, "percent_of_heat": 2.8}, {"branch": 2, "at": "q = (1/5, 0, −1/5)", "equivalent_wavevectors": 2, "frequency_cm-1": 20, "speed_km_per_s": 2.2, "lifetime_ps": 42, "percent_of_heat": 2.7}, {"branch": 2, "at": "q = (1/5, 1/5, 0)", "equivalent_wavevectors": 4, "frequency_cm-1": 40, "speed_km_per_s": 3.1, "lifetime_ps": 13, "percent_of_heat": 2.5}], "heat_capacity_weighted_anharmonic_linewidth_percent_of_frequency": 4.0, "cubic_forces_at_classical_thermal_displacements_percent_of_harmonic": 16, "four_phonon_percent_of_heat_carrying_phonons_scattering": 17, "tunnelling_percent_of_conductivity": 23}, "ground_state": {"method": "r²SCAN", "program": "dft", "energy_above_hull_meV_per_atom": 1, "magnetic_order": "antiferromagnetic"}, "notes_on_the_results": {"notes": ["The isotopes' scattering is by Tamura's formula, with each atom's density of modes from our own sum over 15,151 wavevectors, in place of phono3py's widths.", "The four-phonon rates are our own sum of the golden rule. Beside the quartic constants, their amplitude has the cubic ones in second order, which cancel much of the quartic term where stiff bonds swing.", "Resonances, which the three-phonon rates already count, are subtracted from the four-phonon ones, and a rate that then falls below zero is set to zero.", "The direction of the lowest principal value lies 22° from a.", "The conductivity would be 18% higher without four-phonon scattering, and 1% lower in the relaxation-time approximation.", "Our own correction for the longest sound waves, which phono3py's mesh samples poorly, gives 12% of the conductivity.", "Tunnelling isn't calculated again for the mean values without four-phonon scattering, with one isotope of each element and in grains, but is held at 0.56 W/(m K).", "By the fitted force constants, the lowest optical mode at Γ is 64 cm⁻¹, with 74% of its kinetic energy on O (40% on O3 and 29% on O4) and 21% on As; and the lowest mode of the waves that double the cell, at the zone-boundary point q = (1, 0, 0) ≡ (0, 1, 0), is 45 cm⁻¹, with 50% of its kinetic energy on O (16% on O3 and 14% on O2), 34% on Cu and 16% on As.", "At 300 K its phonons are strongly damped. Heat then also shifts their frequencies, which is left out, and can change the value by a third or more.", "A separate calculation of its harmonic spectrum, by frozen waves, found no imaginary mode at its own wavevectors.", "The remaining notes are on the crystal's structure and ground state.", "Without a U, the gap in r²SCAN of a compound with moments on an open d shell can be several times too narrow."]}, "run_times": {"this_property": ["Drawing of randomly displaced supercells: 3 s on 4 vCPUs (Intel Xeon).", "r²SCAN single point, 40 runs (spin-polarised): from 46 s (132 atoms, 4 k-points) to 7.0 min (220 atoms, 2×2×2 k-mesh) on 16 vCPUs, summing to 90 min.", "PBEsol+U single point, 3 runs (44 atoms, spin-polarised): from 13 s (3×3×3 k-mesh) to 32 s (72 k-points) on 16 vCPUs (AMD EPYC), summing to 64 s.", "PBEsol+U search for the lowest filling of the orbitals (44 atoms, 6 k-points, spin-polarised, light settings): 79 s on 4 vCPUs (AMD EPYC).", "PBEsol+U relaxation (44 atoms, 3×3×3 k-mesh, spin-polarised, 7 steps): 29 s on 16 vCPUs (AMD EPYC).", "PBEsol+U single point with band energies, 3 runs (44 atoms, 72 k-points, spin-polarised): from 61 s (bands at 88 k-points) to 90 s (bands at 87 k-points) on 16 vCPUs (AMD EPYC), summing to 3.6 min.", "PBEsol+U DFPT permittivity and Born charges with their ground state (44 atoms, 30 k-points, 48-point k-mesh for the field's response in a reduced basis, spin-polarised): 11 min on 32 vCPUs (AMD EPYC).", "phono3py and our own script, phonon Boltzmann transport with three-phonon scattering and randomly sampled four-phonon processes, after a fit of force constants to given forces (22 atoms, 250 three-phonon q-points): 10 min on 16 vCPUs (AMD EPYC).", "Together these used 34 vCPU-hours."]}}